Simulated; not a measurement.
{"formula": "C12H10BiI3N2", "space_group": "P-1", "property": "effective masses", "method": {"name": "r²SCAN+rVV10 without spin–orbit coupling or phonons, as the bare bands' conductivity masses, averaged over each edge's carriers at 300 K", "program": "The DFT code and BoltzTraP2 26.3.1"}, "notes": ["A carrier's mass is the harmonic mean over directions.", "The distance to the next band is the least at one k-point, among the states within 0.1 eV of the edge.", "Spin–orbit coupling on its heavy atoms can change the masses markedly.", "Coordinates of k are in the reciprocal axes of the conventional cell.", "The remaining notes are on the crystal's structure and ground state.", "Without spin–orbit coupling, the gap in r²SCAN+rVV10 of a compound of Pb, Bi or Po can be far wider than the real one, as it is in PbTe and Bi₂Te₃.", "With spin–orbit coupling a gap in r²SCAN+rVV10 is usually too narrow, so it needn't be nearer the real one than the gap without."], "caution": "Some of these results are doubtful; see the notes after them.", "structure": {"cell": {"a": 8.984, "b": 9.62, "c": 10.696, "alpha": 66.94, "beta": 85.01, "gamma": 78.1}, "sites": [["N", "2i", 0.1226, 0.0969, 0.2276], ["N", "2i", 0.2093, 0.2665, 0.79], ["H", "2i", 0.0597, 0.7667, 0.7188], ["H", "2i", 0.0507, 0.343, 0.9118], ["H", "2i", 0.0909, 0.4197, 0.2854], ["H", "2i", 0.1983, 0.5252, 0.9308], ["H", "2i", 0.3188, 0.972, 0.1791], ["H", "2i", 0.3269, 0.4925, 0.2763], ["H", "2i", 0.3813, 0.2045, 0.6698], ["H", "2i", 0.4111, 0.6521, 0.8653], ["H", "2i", 0.4838, 0.1496, 0.1733], ["H", "2i", 0.4566, 0.624, 0.3198], ["C", "2i", 0.0604, 0.2206, 0.2554], ["C", "2i", 0.1449, 0.3249, 0.2565], ["C", "2i", 0.1604, 0.3546, 0.8616], ["C", "2i", 0.2433, 0.4557, 0.8722], ["C", "2i", 0.2722, 0.0745, 0.1993], ["C", "2i", 0.3005, 0.3044, 0.2256], ["C", "2i", 0.3455, 0.2764, 0.7279], ["C", "2i", 0.3637, 0.175, 0.1956], ["C", "2i", 0.385, 0.4679, 0.8072], ["C", "2i", 0.3871, 0.4134, 0.231], ["C", "2i", 0.4357, 0.3733, 0.7344], ["C", "2i", 0.47, 0.5768, 0.8158], ["Bi", "2i", 0.0363, 0.0948, 0.7638], ["I", "2i", 0.1534, 0.6573, 0.4554], ["I", "2i", 0.2083, 0.8196, 0.0196], ["I", "2i", 0.263, 0.9922, 0.5897]], "relaxed_in": "r²SCAN+rVV10", "starting_structure": "a measured one from the Crystallography Open Database"}, "values": {"electron_mass_mₑ": 4.1, "electron_masses_by_direction_mₑ": {"at 12° from [110]": 2.5, "at 24° from [1−11]": 3.3, "at 17° from [10−1]": 21}, "electron_density_of_states_mass_mₑ": 6.5, "effective_density_of_conduction_states_at_300_K_per_cm3": 4.2e+20, "conduction_bottom_at": "near k = (0.17, 0.11, −0.06)", "distance_to_the_next_conduction_band_eV": 0.0, "hole_mass_mₑ": 5.2, "hole_masses_by_direction_mₑ": {"at 8° from [011]": 2.6, "at 14° from [11−1]": 6.7, "at 24° from the normal to the bc plane": 19}, "hole_density_of_states_mass_mₑ": 6.8, "effective_density_of_valence_states_at_300_K_per_cm3": 4.5e+20, "valence_top_at": "near k = (−0.17, 0.33, 0.33)", "distance_to_the_next_valence_band_eV": 0.02}, "ground_state": {"method": "r²SCAN+rVV10", "program": "dft", "energy_above_hull_meV_per_atom": 204, "magnetic_order": "none"}, "notes_on_the_results": {"notes": ["The remaining notes are on the crystal's structure and ground state.", "The ground state's band edges weren't searched for again with spin–orbit coupling, so its gap with that may be too wide."], "on_the_method": {"known_error": "We have no test on bands as narrow as its electrons' and holes', whose masses depend strongly on the functional, and whose real carriers often hop as small polarons."}}, "run_times": {"this_property": ["r²SCAN+rVV10 single point with band energies, 6 runs (56 atoms, 12 k-points): from 11 s (bands at 2 k-points) to 1.9 min (bands at 320 k-points) on 16 vCPUs (AMD EPYC), summing to 7.2 min.", "BoltzTraP2, band interpolation and Boltzmann transport (56 atoms, 9 bands, 556 irreducible k-points): 8 s on 4 vCPUs (AMD EPYC).", "Together these used 1.9 vCPU-hours."]}}